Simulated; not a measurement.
{"formula": "Tl2GeBrCl3", "space_group": "I4mm", "property": "Bader charges", "method": {"name": "r²SCAN+rVV10, with Bader's analysis of the density", "program": "our DFT code", "known_error": "In our tests on over 100 crystals, our DFT code's and VASP's mean charges of an element differed by 0.01 e in the median, and by about 0.3 e at most, in perchlorates, where our DFT code's match a calculation with all the electrons."}, "notes": ["A Bader charge is not an oxidation state: in a salt it's usually smaller, and in an alloy it also counts how the atoms share the space.", "Our own script averages the atoms' charges, and gives any maximum of the density on a bond between two like atoms of a non-metal or metalloid to those atoms.", "The values leave out spin–orbit coupling.", "The remaining notes are on the crystal's structure and ground state.", "Without spin–orbit coupling, the gap in r²SCAN+rVV10 of a halide of Tl or Pb is typically about 10% too narrow."], "values": {"mean_charges_e": {"Tl": 0.76, "Ge": 1.15, "Br": -0.66, "Cl": -0.67}, "mean_basin_volumes_Å3": {"Tl": 33.1, "Ge": 15.0, "Br": 40.6, "Cl": 29.3}}, "structure": {"cell": {"a": 5.12, "c": 16.166}, "sites": [["Tl", "2a", 0, 0, 0], ["Tl", "2a", 0, 0, 0.2796], ["Ge", "2a", 0, 0, 0.6293], ["Br", "2a", 0, 0, 0.8079], ["Cl", "2a", 0, 0, 0.4719], ["Cl", "4b", 0, 0.5, 0.1338]], "relaxed_in": "r²SCAN+rVV10", "starting_structure": "a calculated one from the Open Quantum Materials Database"}, "ground_state": {"method": "r²SCAN+rVV10", "program": "our DFT code", "energy_above_hull_meV_per_atom": 55, "magnetic_order": "none"}, "run_times": {"this_property": ["Our DFT code, r²SCAN+rVV10 single point with Bader charges (7 atoms, 200 k-points): 31 s on 4 vCPUs (Intel Xeon)."]}}